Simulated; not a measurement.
{"formula": "Ba2YInO5", "space_group": "Cmc2_1", "property": "band gap", "method": {"name": "HSE06, without phonons or spin–orbit coupling, but for the values that name the coupling", "program": "dft"}, "structure": {"cell": {"a": 3.579, "b": 14.394, "c": 11.633}, "sites": [["Ba", "4a", 0, 0.1033, 0], ["Ba", "4a", 0, 0.1434, 0.3968], ["Y", "4a", 0, 0.2171, 0.6766], ["In", "4a", 0, 0.4766, 0.2319], ["O", "4a", 0, 0.055, 0.6467], ["O", "4a", 0, 0.2782, 0.0497], ["O", "4a", 0, 0.3186, 0.2963], ["O", "4a", 0, 0.3722, 0.6927], ["O", "4a", 0, 0.4912, 0.9044]], "relaxed_in": "r²SCAN", "starting_structure": "a calculated one from the Alexandria database"}, "values": {"band_gap_eV": 4.04, "gap_type": "direct", "valence_top_at": "Γ", "conduction_bottom_at": "Γ", "least_direct_gap_eV": 4.04, "band_gap_with_spin_orbit_eV": 4.04}, "ground_state": {"method": "r²SCAN", "program": "dft", "energy_above_hull_meV_per_atom": 41, "band_gap_eV": 3.08, "magnetic_order": "none"}, "notes_on_the_results": {"notes": ["Spin–orbit coupling doesn't change the gap in r²SCAN on this structure, and so is taken not to change HSE06's."], "on_the_method": {"known_error": "In our tests on crystals other than halides to which it gave 4 to 6 eV, HSE06 missed 14 measured band gaps by 0.4 eV on average, nearly always too narrow, and 28 edges of absorption by as much, either way."}}, "run_times": {"this_property": ["HSE06 single point with band energies (18 atoms, 20 k-points, bands at 3 k-points): 26 s on 16 vCPUs (AMD EPYC).", "r²SCAN+SOC single point with band energies (18 atoms, 40 k-points, with a search for the band edges over many further k-points): 89 s on 16 vCPUs (AMD EPYC).", "Together these used 31 vCPU-minutes.", "Of these, the runs added for a study of the band edges with spin–orbit coupling (methods run: r²SCAN+SOC) used 24 vCPU-minutes.", "A calculation may also rest on runs that weren't added for it."]}}